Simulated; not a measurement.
{"material": "ZrO2 with La on 6.25% of the cation sites and compensating vacancies on 1.56% of the O sites, as a (111) film at -1% biaxial strain", "series": ["Fluorite oxides with 2 La on cation sites and 1 anion vacancy, in a cell of 32 formula units, as a (111) film at -1% strain: the host changes", "ZrO2 with 2 X on cation sites and 1 anion vacancy, in a cell of 32 formula units, as a (111) film at -1% strain: the element X changes", "ZrO2 with 2 La on cation sites and 1 anion vacancy, in a cell of 32 formula units, as a (111) film: the strain changes"], "method": "Plane-wave PAW DFT in our DFT code, with static nuclei, in a neutral periodic cell of 32 formula units, Zr30La2O63. Structures were searched with the learned potential PET-MAD, which also proposed the steps, and relaxed on r²SCAN+rVV10's forces at the k-point (¼, ¼, ¼). Values in r²SCAN, PBEsol and LDA are each relaxed again in that functional, on its own lattice, and HSE06's are single points on the r²SCAN+rVV10 structures. Energies, gaps and charges are taken on four k-points that include Γ, after a search for lower electronic states, which also tries spin in the main method, and in the others if the gap is narrow. A gap is between the last filled and the first empty level there, a defect's included. The smooth cutoff is centred at 570 eV, or 510 eV in HSE06. The film is a bulk cell with no surfaces, whose plane is held at this strain from the same composition's stress-free polar phase (positive is tensile). It can stretch and shear out of that plane. The polar phase's long axis is a, its polar and spacer layers alternate along b, and its polar axis is c. Space groups are those of the pure oxides. The starting state was tested for a plateau by relaxing its atoms further, towards 0.001 eV/Å, and then its cell if they moved, and any fall of over 0.5 meV per formula unit was kept. The reversed states and any minimum on a route weren't tested so. The cations are in one fixed quasi-random arrangement. Coordinations are Hoppe's effective ones, with their weighted bond lengths. The dopants' and vacancies' sites aren't searched again in the reversed state, so it can differ in energy. Uniform reversal is a climbing elastic band on which the rows of anions along c are held in step, as is the ions' net shift along a and b. The atoms are otherwise free. A barrier is its top over the starting state. That top wasn't tested for a second unstable direction, so a lower way may lie beside it. The polarisation is half the charge that a reversal moves along c, by Berry phases. Those phases, and the images' and the reversed state's energies, are at (¼, ¼, ¼). The steepest slope is the field along c at which the band's own path would run downhill throughout. Nothing is relaxed in a field, so it only estimates the intrinsic coercive field. Real films switch by nuclei and moving walls, at lower fields. The free path holds no atoms, and its barrier depends on the cell's size. It was searched with PET-MAD, on which its way between the saddles rests. The other methods have only the saddle that is highest in the main one.", "known_errors": ["The checks against measurements give mean differences, for r²SCAN+rVV10 unless another method is named. Our marks were set beforehand. A value's is in brackets, and changes between compositions or stresses have to be within 50% of their size, with 80% going the right way.", "The polarisation by the tetragonal route, against spontaneous ones inferred from Y-doped HfO2 films: 12% off on 3 values (mark 20%). This met our marks.", "That polarisation, against √3 times the remanent one of (111) HfO2 films with Ce, Y or Zr: 2.1 times as large on 5 values (mark 20%); the changes are 46% off; 2 of 2 go the right way. This missed our marks. A remanent value counts only the part of a film that is polar and switches.", "The steepest slope of a uniform reversal's energy against its polarisation, on the route where it's least, against the coercive fields along c of (111) HfO2 films with Ce, Y or Zr: 7.7 times as large on 5 values (mark 50%). This missed our marks. Films switch by nuclei and moving walls.", "Barriers have no measured values. Other dopants weren't checked, nor the effects of vacancies or strain.", "VASP's r²SCAN+rVV10 differs by 4% on 22 barriers (of 74 meV per formula unit on average).", "In undoped crystals, on 24 barriers (of 106 meV per formula unit on average), the differences from the RPA are 5% for r²SCAN+rVV10, 7% for r²SCAN, 5% for PBEsol, 9% for LDA and 12% for HSE06.", "The free path is searched twice, the second time harder, and the lower sound one is kept. ", "Our DFT code warns that the Berry phases' mesh is coarse, but 2×2×4 k-points changed 15 polarisations by 0.3% at most.", "Another quasi-random arrangement of the dopants changed 48 uniform barriers by 11% on average, and 37 meV per formula unit at most."], "doubts": ["Some of these results are doubtful; see the notes after them."], "starting_state": {"r²SCAN+rVV10": {"a_b_c_A": [5.274, 5.07, 5.121], "angles_deg": [89.1, 89.2, 89.3], "volume_per_cation_site_A3": 34.22, "by_element": {"La": {"coordination": 6.6, "bond_A": 2.389, "bader_charge_e": 2.14}, "Zr": {"coordination": 6.6, "bond_A": 2.138, "bader_charge_e": 2.68}, "O": {"coordination": 3.3, "bond_A": 2.143, "bader_charge_e": -1.34}}, "mean_anion_shifts_from_fluorite_A": {"tetragonal_along_a": 0.348, "polar_along_c": 0.28, "antipolar_along_c": 0.275}, "mean_stress_in_the_plane_GPa": -3.4}, "gap_eV": {"r²SCAN+rVV10": 3.84, "HSE06": 4.9}}, "uniform_reversal": {"by the tetragonal structure": {"motion": "The threefold oxygens go back through their fluorite sites, and the same layers end polar.", "barrier_meV_per_formula_unit": {"r²SCAN+rVV10": 49.3, "r²SCAN": 47.7, "PBEsol": 44.9, "HSE06": 45.6}, "polarisation_uC_per_cm2": {"r²SCAN+rVV10": 46.0, "r²SCAN": 44.4, "PBEsol": 46.5}, "steepest_slope_as_a_field_there_and_back_MV_per_cm": {"r²SCAN+rVV10": [8.7, 2.8], "r²SCAN": [8.8, 2.5], "PBEsol": [8.4, 2.9]}, "reversed_state's_energy_meV_per_formula_unit": {"r²SCAN+rVV10": 43.6, "r²SCAN": 42.1, "PBEsol": 38.6}, "r²SCAN+rVV10": {"tetragonal_minimum": "yes", "polarisation_normal_to_the_film_uC_per_cm2": 27.1, "anions'_mean_travel_against_the_cations_A": 0.506, "effective_charge_of_an_anion_over_that_travel_e": -1.97, "images": {"charge_switched_uC_per_cm2": [0.0, 5.5, 12.4, 20.1, 27.7, 36.3, 44.4, 53.3, 61.7, 69.8, 77.1, 85.4, 91.9], "energy_meV_per_formula_unit": [0.0, 3.8, 11.3, 17.2, 19.1, 15.9, 12.3, 19.3, 34.3, 45.8, 49.3, 46.2, 43.6], "largest_force_left_eV_per_A": 0.06}}, "top": {"r²SCAN+rVV10": {"a_b_c_A": [5.278, 5.098, 5.11], "angles_deg": [88.9, 89.3, 89.0], "volume_per_cation_site_A3": 34.36, "by_element": {"La": {"coordination": 6.9, "bond_A": 2.376, "bader_charge_e": 2.13}, "Zr": {"coordination": 6.4, "bond_A": 2.135, "bader_charge_e": 2.69}, "O": {"coordination": 3.2, "bond_A": 2.144, "bader_charge_e": -1.35}}, "mean_anion_shifts_from_fluorite_A": {"tetragonal_along_a": 0.298, "polar_along_c": -0.14, "antipolar_along_c": -0.112}, "mean_stress_in_the_plane_GPa": -3.1}, "gap_eV": {"r²SCAN+rVV10": 3.92, "HSE06": 4.99}}}, "with the layers changing roles": {"motion": "The spacer layers turn polar as the polar ones turn into spacers. Halfway is the Pbcn structure, or the tetragonal one where the antipolar shift vanishes.", "barrier_meV_per_formula_unit": {"r²SCAN+rVV10": 39.3, "r²SCAN": 37.7, "PBEsol": 35.6, "HSE06": 36.2}, "polarisation_uC_per_cm2": {"r²SCAN+rVV10": 47.4, "r²SCAN": 45.1, "PBEsol": 47.3, "LDA": 47.1}, "steepest_slope_as_a_field_there_and_back_MV_per_cm": {"r²SCAN+rVV10": [6.3, 3.1], "r²SCAN": [6.2, 3.1], "PBEsol": [5.6, 2.8], "LDA": [5.4, 3.0]}, "reversed_state's_energy_meV_per_formula_unit": {"r²SCAN+rVV10": 29.9, "r²SCAN": 28.1, "PBEsol": 27.6, "LDA": 28.2}, "antipolar_shift_near_halfway_A": {"r²SCAN+rVV10": 0.04, "r²SCAN": 0.04, "PBEsol": 0.03, "LDA": 0.02}, "r²SCAN+rVV10": {"polarisation_normal_to_the_film_uC_per_cm2": 27.9, "anions'_mean_travel_against_the_cations_A": 0.522, "effective_charge_of_an_anion_over_that_travel_e": -1.97, "images": {"charge_switched_uC_per_cm2": [0.0, 3.5, 7.4, 11.8, 16.9, 22.1, 27.7, 33.4, 39.4, 46.5, 49.8, 58.0, 64.2, 71.6, 75.6, 80.8, 85.7, 90.2, 94.7], "energy_meV_per_formula_unit": [0.0, 2.1, 6.4, 12.3, 18.8, 23.1, 25.7, 26.3, 25.4, 25.5, 27.4, 31.8, 36.7, 39.3, 39.0, 37.2, 34.4, 31.4, 29.9], "largest_force_left_eV_per_A": 0.08}}, "top": {"r²SCAN+rVV10": {"a_b_c_A": [5.255, 5.108, 5.111], "angles_deg": [88.8, 89.5, 89.1], "volume_per_cation_site_A3": 34.29, "by_element": {"La": {"coordination": 7.1, "bond_A": 2.388, "bader_charge_e": 2.13}, "Zr": {"coordination": 6.4, "bond_A": 2.135, "bader_charge_e": 2.69}, "O": {"coordination": 3.2, "bond_A": 2.143, "bader_charge_e": -1.35}}, "mean_anion_shifts_from_fluorite_A": {"tetragonal_along_a": 0.289, "polar_along_c": -0.109, "antipolar_along_c": 0.117}, "mean_stress_in_the_plane_GPa": -3.4}, "gap_eV": {"r²SCAN+rVV10": 3.99, "HSE06": 5.07}}}, "across the cation planes": {"motion": "The threefold oxygens go on through a plane of cations, by the Pbcm structure. That moves charge the opposite way to the other two routes.", "barrier_meV_per_formula_unit": {"r²SCAN+rVV10": 118.8, "r²SCAN": 130.0, "PBEsol": 121.9, "LDA": 119.9, "HSE06": 148.0}, "polarisation_uC_per_cm2": {"r²SCAN+rVV10": 64.2, "r²SCAN": 65.6, "PBEsol": 64.7, "LDA": 64.7}, "steepest_slope_as_a_field_there_and_back_MV_per_cm": {"r²SCAN+rVV10": [13.9, 13.1], "r²SCAN": [14.5, 13.9], "PBEsol": [14.5, 13.8], "LDA": [14.8, 14.0]}, "reversed_state's_energy_meV_per_formula_unit": {"r²SCAN+rVV10": 7.6, "r²SCAN": 8.4, "PBEsol": 7.5, "LDA": 7.0}, "r²SCAN+rVV10": {"polarisation_normal_to_the_film_uC_per_cm2": 37.8, "anions'_mean_travel_against_the_cations_A": 0.688, "effective_charge_of_an_anion_over_that_travel_e": -2.02, "images": {"charge_switched_uC_per_cm2": [0.0, 7.6, 17.2, 29.6, 45.9, 64.6, 81.9, 97.2, 110.4, 120.8, 128.3], "energy_meV_per_formula_unit": [0.0, 6.5, 32.3, 66.7, 102.6, 118.8, 105.8, 74.2, 37.7, 14.0, 7.6], "largest_force_left_eV_per_A": 0.03}}, "top": {"r²SCAN+rVV10": {"a_b_c_A": [5.307, 5.017, 5.055], "angles_deg": [90.5, 89.6, 89.5], "volume_per_cation_site_A3": 33.65, "by_element": {"La": {"coordination": 6.6, "bond_A": 2.41, "bader_charge_e": 2.13}, "Zr": {"coordination": 6.1, "bond_A": 2.125, "bader_charge_e": 2.67}, "O": {"coordination": 3.0, "bond_A": 2.12, "bader_charge_e": -1.34}}, "mean_anion_shifts_from_fluorite_A": {"tetragonal_along_a": 0.357, "polar_along_c": 0.619, "antipolar_along_c": 0.619}, "mean_stress_in_the_plane_GPa": -2.0}, "gap_eV": {"r²SCAN+rVV10": 3.78, "HSE06": 4.82}}}}, "easiest_uniform_route": {"r²SCAN+rVV10": "with the layers changing roles", "r²SCAN": "with the layers changing roles", "PBEsol": "with the layers changing roles", "HSE06": "with the layers changing roles"}, "lowest_free_path_found": {"search": "PET-MAD relaxed 22 paths, towards 3 reversed states. The one that was kept, by its r²SCAN+rVV10 top, began as the route with the layers changing roles, taken as a moving front. It has 1 high summit in PET-MAD, of which r²SCAN+rVV10 refined 1.", "barrier_meV_per_formula_unit": {"r²SCAN+rVV10": 32.9, "r²SCAN": 31.7, "PBEsol": 29.7, "LDA": 28.2, "HSE06": 29.5}, "r²SCAN+rVV10": {"barrier_eV_per_cell": 1.05, "barrier_over_the_lowest_uniform_one": 0.84, "rows_of_oxygen_at_the_top": {"under a fifth of the way": 0, "on their way": 9, "over four fifths of the way": 7}}, "top": {"r²SCAN+rVV10": {"a_b_c_A": [5.246, 5.112, 5.114], "angles_deg": [88.7, 89.6, 89.2], "volume_per_cation_site_A3": 34.28, "by_element": {"La": {"coordination": 7.1, "bond_A": 2.398, "bader_charge_e": 2.14}, "Zr": {"coordination": 6.4, "bond_A": 2.136, "bader_charge_e": 2.69}, "O": {"coordination": 3.3, "bond_A": 2.144, "bader_charge_e": -1.35}}, "mean_anion_shifts_from_fluorite_A": {"tetragonal_along_a": 0.295, "polar_along_c": -0.124, "antipolar_along_c": 0.141}, "mean_stress_in_the_plane_GPa": -3.6}, "gap_eV": {"r²SCAN+rVV10": 4.04, "HSE06": 5.14}}}, "changes": {"from": "ZrO2 with La on 6.25% of the cation sites and compensating vacancies on 1.56% of the O sites, as a (111) film at 0% biaxial strain", "the barrier to uniform reversal by the tetragonal structure, in meV per formula unit": {"r²SCAN+rVV10": 0.4, "r²SCAN": -2.5, "PBEsol": 0.0, "HSE06": 0.3, "methods_agree_on_the_sign": "too close to tell among these, but there is no value in LDA"}, "the barrier to uniform reversal with the layers changing roles, in meV per formula unit": {"r²SCAN+rVV10": 2.7, "r²SCAN": 3.5, "PBEsol": 2.1, "HSE06": 2.2, "methods_agree_on_the_sign": "yes among these, but there is no value in LDA", "note": "The other case's record lists a doubt on this."}, "the barrier to uniform reversal across the cation planes, in meV per formula unit": {"r²SCAN+rVV10": -5.7, "r²SCAN": -5.0, "PBEsol": -4.9, "LDA": -6.0, "HSE06": -4.5, "methods_agree_on_the_sign": "yes"}, "the barrier on the lowest free path found, in meV per formula unit": {"r²SCAN+rVV10": 3.4, "r²SCAN": 3.8, "PBEsol": 3.2, "LDA": 4.5, "HSE06": 3.8, "methods_agree_on_the_sign": "yes"}, "the polarisation that reverses by the tetragonal structure, in μC/cm²": {"r²SCAN+rVV10": 0.2, "r²SCAN": 0.4, "PBEsol": -0.1, "methods_agree_on_the_sign": "too close to tell among these, but there is no value in LDA"}, "the polarisation that reverses across the cation planes, in μC/cm²": {"r²SCAN+rVV10": -1.1, "r²SCAN": -1.2, "PBEsol": -1.0, "LDA": -1.0, "methods_agree_on_the_sign": "yes"}}, "r²SCAN+rVV10_structure_at_the_top_with_the_layers_changing_roles": {"cell_A": [[10.51, 0.144, 0.067], [0.016, 10.216, 0.067], [0.016, 0.144, 10.222]], "fractional_positions": {"La": "0.9990 0.9952 0.0276; 0.2495 0.4972 0.2652", "Zr": "0.0046 0.9994 0.5243; 0.9864 0.2558 0.2789; 0.9955 0.2599 0.7763; 0.0010 0.5032 0.0185; 0.0136 0.4912 0.5250; 0.9853 0.7514 0.2770; 0.9931 0.7521 0.7675; 0.2391 0.9979 0.2858; 0.2421 0.9932 0.7722; 0.2410 0.2318 0.0031; 0.2654 0.2582 0.5297; 0.2431 0.5015 0.7808; 0.2610 0.7641 0.0330; 0.2625 0.7570 0.5280; 0.5015 0.0109 0.0271; 0.5119 0.9969 0.5314; 0.4999 0.2436 0.2803; 0.4939 0.2604 0.7803; 0.5069 0.5200 0.0083; 0.5094 0.4978 0.5270; 0.4945 0.7629 0.2794; 0.4897 0.7630 0.7769; 0.7442 0.0050 0.2770; 0.7469 0.9966 0.7774; 0.7524 0.2500 0.0199; 0.7616 0.2569 0.5319; 0.7341 0.5017 0.2754; 0.7487 0.5004 0.7740; 0.7537 0.7545 0.0211; 0.7613 0.7558 0.5248", "O": "0.1598 0.1154 0.1383; 0.0808 0.1072 0.3734; 0.1702 0.1089 0.6215; 0.1139 0.1288 0.8776; 0.0919 0.3626 0.1428; 0.1369 0.3556 0.4085; 0.1132 0.3687 0.6542; 0.1418 0.3732 0.8986; 0.1580 0.6080 0.0944; 0.0830 0.6129 0.3799; 0.1699 0.6116 0.6254; 0.0830 0.6038 0.8601; 0.1193 0.8507 0.1623; 0.1453 0.8711 0.4086; 0.1061 0.8719 0.6509; 0.1472 0.8596 0.8911; 0.4014 0.1740 0.1204; 0.3375 0.1446 0.3761; 0.4224 0.1462 0.6294; 0.3535 0.1284 0.8755; 0.4032 0.3782 0.4023; 0.3603 0.3894 0.6536; 0.3878 0.3811 0.9147; 0.4081 0.6472 0.1299; 0.3424 0.6579 0.3817; 0.4216 0.6449 0.6300; 0.3489 0.6364 0.8824; 0.3571 0.9023 0.1489; 0.3981 0.8946 0.4013; 0.3604 0.8872 0.6505; 0.3930 0.8847 0.9031; 0.6420 0.1321 0.1427; 0.5923 0.1055 0.3843; 0.6677 0.1096 0.6306; 0.6020 0.1327 0.8902; 0.5536 0.3937 0.1546; 0.6493 0.3600 0.3932; 0.6096 0.3645 0.6472; 0.6408 0.3840 0.8993; 0.6558 0.6208 0.1263; 0.5816 0.6085 0.3748; 0.6701 0.6044 0.6200; 0.6036 0.6328 0.8755; 0.5992 0.8836 0.1506; 0.6455 0.8650 0.3989; 0.6111 0.8655 0.6525; 0.6373 0.8855 0.9047; 0.8825 0.1428 0.1513; 0.8385 0.1340 0.3965; 0.9187 0.1425 0.6375; 0.8470 0.1330 0.8858; 0.8315 0.3873 0.1453; 0.8928 0.3873 0.4013; 0.8626 0.3857 0.6525; 0.8923 0.3744 0.9019; 0.9107 0.6432 0.1249; 0.8285 0.6441 0.3702; 0.9168 0.6425 0.6201; 0.8443 0.6269 0.8830; 0.8417 0.8750 0.1559; 0.8959 0.8837 0.3992; 0.8559 0.8880 0.6438; 0.8813 0.8673 0.8875"}}, "notes_on_the_results": {"doubts": ["In LDA, the reversed state of the route by the tetragonal structure relaxed to a structure nearer to the tetragonal phase. It ended 0.25 Å rms from the pure tetragonal phase, with 2 atoms over 0.7 Å from its sites, and 14% of the way to the antipolar phase."]}, "run_times": ["tighter r²SCAN+rVV10 relaxations of the phases in our DFT code, 6 runs (95 atoms): 64 to 145 s each on 8 vCPUs (AMD EPYC, AMD EPYC 9755).", "one route's r²SCAN+rVV10 relaxations and elastic bands in our DFT code, with starts and steps from PET-MAD, 3 runs (95 atoms): 909 to 1,745 s each on 8 vCPUs (AMD EPYC 9755).", "a search for paths with PET-MAD, and its r²SCAN+rVV10 saddles in our DFT code, 4 runs (95 atoms): 632 to 2,322 s each on 16 vCPUs (Intel Xeon, Intel Xeon Platinum 8488C).", "r²SCAN+rVV10 single points in our DFT code, with a search for lower electronic states and Bader charges (95 atoms): 1,105 s on 8 vCPUs (AMD EPYC).", "the phases, bands and saddle relaxed again in r²SCAN, in our DFT code, with steps from PET-MAD, 2 runs (95 atoms): 85 to 1,221 s each on 8 vCPUs (AMD EPYC).", "tighter r²SCAN relaxations of the phases in our DFT code, 2 runs (95 atoms): 48 to 172 s each on 8 vCPUs (AMD EPYC).", "r²SCAN single points in our DFT code, with a search for lower electronic states (95 atoms): 453 s on 8 vCPUs (AMD EPYC).", "the phases, bands and saddle relaxed again in PBEsol, in our DFT code, with steps from PET-MAD, 2 runs (95 atoms): 93 to 1,628 s each on 8 vCPUs (Intel Xeon).", "tighter PBEsol relaxations of the phases in our DFT code, 2 runs (95 atoms): 36 to 238 s each on 8 vCPUs (AMD EPYC, Intel Xeon).", "PBEsol single points in our DFT code, with a search for lower electronic states (95 atoms): 143 s on 8 vCPUs (AMD EPYC).", "the phases, bands and saddle relaxed again in LDA, in our DFT code, with steps from PET-MAD, 2 runs (95 atoms): 88 to 1,033 s each on 8 vCPUs (AMD EPYC, Intel Xeon).", "tighter LDA relaxations of the phases in our DFT code, 2 runs (95 atoms): 33 to 93 s each on 8 vCPUs (AMD EPYC).", "LDA single points in our DFT code, with a search for lower electronic states (95 atoms): 122 s on 8 vCPUs (AMD EPYC).", "HSE06 single points in our DFT code, with a search for lower electronic states, 4 runs (95 atoms): 12 to 62 s each on one H100.", "r²SCAN+rVV10 single points in our DFT code, with a search for lower electronic states and Berry phases (95 atoms): 1,998 s on 8 vCPUs (AMD EPYC 9755).", "r²SCAN single points in our DFT code, with a search for lower electronic states and Berry phases (95 atoms): 1,344 s on 8 vCPUs (AMD EPYC).", "PBEsol single points in our DFT code, with a search for lower electronic states and Berry phases (95 atoms): 665 s on 8 vCPUs (Intel Xeon).", "LDA single points in our DFT code, with a search for lower electronic states and Berry phases (95 atoms): 252 s on 8 vCPUs (AMD EPYC)."]}